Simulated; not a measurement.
{"formula": "NiRh3Ga", "space_group": "Cmcm", "property": "magnetic ordering temperature, exchange couplings and magnons", "method": {"name": "r²SCAN linear response, with a classical Monte Carlo", "program": "The DFT code and UppASD 6.0.2"}, "notes": ["The spins are turned slightly, with all the electrons free to relax, and the energy is mapped on E = −Σ J e·e over pairs of unit vectors, so a positive J favours parallel spins.", "The Curie–Weiss temperature is much rougher than an ordering temperature, and can have the wrong sign where couplings compete.", "A coupling's neighbours are the number of such pairs that an atom of its first site has, on average.", "An element's sites are numbered as they come in the structure.", "The remaining notes are on the crystal's structure and ground state.", "r²SCAN can give a metal moments that are too large, or that the real one lacks, and can choose the wrong order."], "caution": "Some of these results are doubtful; see the notes after them.", "structure": {"cell": {"a": 3.89, "b": 17.378, "c": 3.884}, "sites": [["Ni", "4c", 0, 0.152, 0.25], ["Rh", "4c", 0, 0.5548, 0.25], ["Rh", "4c", 0, 0.7504, 0.25], ["Rh", "4c", 0, 0.9472, 0.25], ["Ga", "4c", 0, 0.3479, 0.25]], "relaxed_in": "r²SCAN", "starting_structure": "a calculated one from the Alexandria database"}, "values": {"curie_temperature_K": 187, "mean_field_temperature_K": 307, "curie_weiss_temperature_K": 177, "model_keeps_the_order": true, "magnon_bandwidth_meV": null, "mean_spins_with_what_they_induce_μB": {"Ni": 1.15, "Rh2": 0.19}, "chief_couplings": [{"pair": "Ni–Rh2", "distance_Å": 2.58, "neighbours": 4, "J_meV": 13.0}, {"pair": "Ni–Rh2", "distance_Å": 4.67, "neighbours": 8, "J_meV": 1.4}, {"pair": "Rh2–Rh2", "distance_Å": 2.75, "neighbours": 4, "J_meV": 3.7}, {"pair": "Rh2–Rh2", "distance_Å": 3.89, "neighbours": 4, "J_meV": -0.9}, {"pair": "Ni–Ni", "distance_Å": 3.89, "neighbours": 2, "J_meV": 6.3}, {"pair": "Ni–Ni", "distance_Å": 3.89, "neighbours": 2, "J_meV": 3.7}, {"pair": "Ni–Ni", "distance_Å": 5.5, "neighbours": 4, "J_meV": 1.3}, {"pair": "Ni–Ni", "distance_Å": 5.63, "neighbours": 2, "J_meV": 1.9}, {"pair": "Ni–Ni", "distance_Å": 9.6, "neighbours": 4, "J_meV": -1.2}]}, "ground_state": {"method": "r²SCAN", "program": "dft", "energy_above_hull_meV_per_atom": 68, "magnetic_order": "ferromagnetic", "kind_of_order_is_decided_in_this_method": false}, "notes_on_the_results": {"notes": ["In this calculation it is a metal. The moment on Rh1 (0.19 μB) counts as induced, and not as a spin. Induced moments are by Hirshfeld's partitioning.", "All of one atom's couplings add up to: Ni +86.7, Rh2 +71.0 meV. The model fades them out between 12 and 24 Å, and each sum is of the faded ones, though the chief couplings are given whole.", "Cooled in UppASD, the model ends in a spiral with a period of about 61 Å, 0.04 meV per spin below this order. That gain is only 0.1% of the cooled state's energy. In that state the Ni–Rh2 pairs at 4.67 Å that are parallel in this order have a mean cosine of +0.95, and the Ni–Ni pairs at 9.60 Å that are parallel in this order have a mean cosine of +0.70. That is so near to this order that it counts as the same. But the DFT code, with all the couplings that its k-mesh gives and none faded out, warned that the order is unstable. So it is doubtful that the order holds, though the model keeps it.", "Moments this small change their size as they turn, which the model leaves out, so the temperatures may be wrong by a factor of two or more.", "Since this order isn't stable in the model, it has no magnons.", "The response is on a k-mesh of 800 points, with a smearing of 0.1 eV.", "A metal's distant couplings converge slowly. In our test on 142 metals of up to 16 atoms, by the force theorem, a k-mesh 1.5 times as fine, with the couplings faded out by 36 Å, changed the mean-field temperature by a median 1%. It changed those stiffnesses and magnon speeds that we would give as values by a median 3%, and one in ten by over 14%, and it reversed the order's stability against small turns in 9 of the metals.", "The remaining notes are on the crystal's structure and ground state.", "The magnetic order is undecided, since the lowest states are too close to rank with confidence."]}, "run_times": {"this_property": ["r²SCAN single point (10 atoms, 100 k-points, spin-polarised, light settings): 15 s on 4 vCPUs (Intel Xeon).", "r²SCAN single point with exchange couplings (10 atoms, 800 k-points, spin-polarised): 13 min on 16 vCPUs (Intel Xeon).", "UppASD, classical Heisenberg Monte Carlo temperature scan with the model's ground state (4 spins and 3,542 couplings per cell, supercells of some thousands of spins): 46 min on 4 vCPUs (AMD EPYC).", "Together these used 6.6 vCPU-hours."]}}